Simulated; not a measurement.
{"what": "The least recoil energy that knocks O off a surface, as in sputtering and in the ion step of plasma atomic layer etching", "surface": "bare Al(111), then modified (added O: 6 in the cell, or 7.3 per nm²)", "kick": "It's given to the O atom, along the outward normal.", "series": "Other records change the material, its ending, the modifier, its coverage, the kicked atoms or the angle.", "method": "Born–Oppenheimer molecular dynamics in plane-wave PAW DFT, with r²SCAN in VASP, a cutoff of 400 eV and no dipole correction. It has a shifted 2×2 mesh, Gaussian smearing of 0.2 eV, whose free energy it follows, and the PAW files Al and O.", "search": "The kicked atoms are given one common velocity, and the rest start still, at 0 K. Velocity Verlet moves them on VASP's forces, with no thermostat and a time step that keeps each move under about 0.1 Å. As bonds stretch, the electrons are solved again from spin-polarised starts, and a lower state is taken. A trial near the threshold then goes back to about where that state became the lower. The energy that it still gains is added to the outward motion of the kicked atoms and their ligands. A trial ends once the leading atom has turned back, or has come clear, with whatever it carries, by 2.5 Å more than the covalent radii's sum and at least 4 Å, or by 0.8 Å less once it's over the whole slab and pulled by under 0.2 eV/Å. One that does neither in 1.6 ps or 700 steps, or that nears the slab's next image, counts as not leaving. One that is clear counts as leaving if it has energy to spare. That is its kinetic energy along the normal, less the binding that remains and the numerical drift of the total energy, of which a hot molecule, or one with atoms that weren't kicked, is charged only its rise's share. The binding comes from the slab and the fragment calculated apart, each neutral and as it stands. Kicks are tried until one that takes it off and one that doesn't lie within 6%. That assumes that a stronger kick never does less, which can fail where the atom runs into others or can take them with it. Where that seemed likely, a weaker kick was tried too.", "limits": "This is one site and one direction, and counts only the first flight. What leaves is taken to be neutral, and the electrons stay in their lowest state that was found. Their total spin is free to change, which a real flight may be too quick for, and would then cost more. There are no vibrations, which would spread the threshold, and no spin–orbit coupling, which would lower it for a heavy open-shell atom. It isn't the ion energy at which sputtering begins, since an ion passes on only part of its energy, and that has to be turned outwards.", "check_against_measurements": "Three thresholds in r²SCAN were checked against electron-beam damage. A threshold's largest part is the energy to free an atom, which was checked by 24 elements' cohesive energies, without zero-point or spin–orbit terms. In r²SCAN those are a mean of 0.36 eV (6%) off, and the differences between elements 0.51 eV (25%), of which 94% have the right sign. The three thresholds meet the marks that were set beforehand, but those differences miss theirs, of 20%, so a comparison between elemental solids is rough. Its bonds to other elements weren't checked.", "slab": "Al₆₀O₆, over 83 Å². The slab was cut from the bulk crystal, with 5 atomic layers. The lowest 2 are held at the bulk's places. The modified layer is the lowest, in r²SCAN+rVV10 in our DFT code, of those that learned potentials proposed after 9,975 trial structures. A plasma leaves a layer that is less ordered, and often thicker. Its lattice is r²SCAN+rVV10's, from our DFT code. Its free atoms were relaxed in r²SCAN in VASP, to a largest force of 0.03 eV/Å.", "threshold_in_r²SCAN": {"eV": 10.4, "between_eV": [10.15, 10.56], "found": "as the middle of those two kicks, to within 2.0%", "the_O_leaves_just_above_it_as": "O", "ratio_to_the_frozen_removal_energy": 1.25}, "the_kicked_atoms": {"about": "In r²SCAN, before the kick. Bonds are judged by distance, up to 1.25 times the covalent radii's sum, but none is counted between a compound's cations, and only one for an H on a non-metal. Bader's charges scatter by about 0.1 e between like atoms.", "kicked_mass_Da": 16.0, "depth_of_the_O_under_the_highest_atom_Å": 0.0, "bonds_to_the_rest_Å": {"O–Al": [1.79, 1.8, 1.84]}, "Bader_charges_e": {"the_kicked_O": -1.73, "mean_of_the_atoms_that_hold_it": {"Al": 1.52}}}, "frozen_removal_energy": {"about": "The energy to take the kicked atoms far away with every atom frozen, theirs and the slab's, as single points on the r²SCAN structure. The slab and the free atoms are each neutral, and each the lowest that a few starting spins led to. The other methods start from r²SCAN's electronic states, and only rVV10 has long-range dispersion. Nothing relaxes, so it's more than a desorption energy.", "eV": {"r²SCAN": 8.28, "r²SCAN+rVV10": 8.35, "PBEsol": 8.53, "RPBE": 7.58}, "the_methods": "agree that it costs energy", "spread_eV": 0.94, "spread_%_of_r²SCAN's": 11.4, "moments_in_r²SCAN_μB": {"free O": 2, "the slab that is left": 0.02}}, "trials_in_r²SCAN": [{"kick_eV": 10.15, "outcome": "the O turned back", "after_fs": 143, "steps_calculated": 68, "highest_rise_Å": 4.25, "gained_by_changes_of_spin_state_eV": 0.03, "drift_of_the_total_energy_%_of_the_kick": 0.5}, {"kick_eV": 10.56, "outcome": "O leaves", "after_fs": 92, "steps_calculated": 55, "highest_rise_Å": 4.67, "kinetic_energy_along_the_normal_eV": 0.72, "binding_that_remains_eV": 0.38, "spare_eV": 0.37, "gained_by_changes_of_spin_state_eV": 0.03, "drift_of_the_total_energy_%_of_the_kick": -0.2}, {"kick_eV": 10.98, "outcome": "O leaves", "after_fs": 64, "steps_calculated": 48, "highest_rise_Å": 4.08, "kinetic_energy_along_the_normal_eV": 1.58, "binding_that_remains_eV": 0.39, "spare_eV": 1.17, "gained_by_changes_of_spin_state_eV": 0.03, "drift_of_the_total_energy_%_of_the_kick": 0.2}, {"kick_eV": 11.88, "outcome": "O leaves", "after_fs": 53, "steps_calculated": 47, "highest_rise_Å": 4.01, "kinetic_energy_along_the_normal_eV": 2.8, "binding_that_remains_eV": 0.34, "spare_eV": 2.42, "gained_by_changes_of_spin_state_eV": 0.04, "drift_of_the_total_energy_%_of_the_kick": 0.4}], "the_slowest_flight_that_left": {"about": "In r²SCAN, after the kick of 10.56 eV. The rise, the kinetic energy and the pull are along the normal, for the centre of mass of the kicked atoms with any ligands that hung on them, less any that have broken away. Their moment is that within the PAW spheres, which hold only part of it.", "columns": ["fs", "rise_Å", "kinetic_energy_eV", "the_cell's_potential_energy_eV", "pull_back_eV_per_Å", "moment_μB"], "rows": [[4.87, 0.54, 9.2, 1.34, 4.6, 0.0], [10.37, 1.07, 6.35, 3.98, 5.59, 0.0], [15.98, 1.51, 4.12, 5.84, 3.84, 0.64], [24.37, 2.04, 2.75, 6.97, 1.83, 0.98], [34.43, 2.57, 1.96, 7.68, 1.16, 1.14], [44.12, 3.01, 1.52, 8.14, 0.81, 1.21], [57.34, 3.54, 1.16, 8.44, 0.56, 1.26], [72.28, 4.06, 0.91, 8.64, 0.38, 1.29], [88.89, 4.58, 0.74, 8.87, 0.23, 1.31]], "hardest_pull_eV_per_Å": 5.67, "at_a_rise_of_Å": 0.89, "as_O_comes_clear": {"angle_from_the_normal_deg": 14, "kinetic_energy_of_its_sideways_motion_eV": 0.04, "kinetic_energy_of_the_slab_eV": 0.85, "largest_move_of_an_atom_of_the_slab_Å": 1.18}}, "least_energy_of_a_particle_that_could_give_the_kick": {"about": "By the kinematics of one elastic head-on collision, from the r²SCAN threshold. They hold only for one direct hit from behind the atom, as by an electron that has crossed a thin foil, and aren't thresholds for a plasma's ions.", "an_ion_eV": {"He": 16.2, "Ne": 10.5, "Ar": 12.7, "Kr": 19.2, "Xe": 26.7}, "an_electron_keV": 70.6}, "tests_of_the_method": {"The frozen removal energy in r²SCAN on a shifted 4×4 mesh": {"eV": 8.25, "difference_eV": -0.02, "difference_%": -0.3}}, "structure": {"about": "In Å, with atoms counted from 0.", "cell": [[9.77, 0.0, 0.0], [-4.885, 8.461, 0.0], [0.0, 0.0, 24.1]], "symbols": ["Al", "Al", "Al", "Al", "Al", "Al", "Al", "Al", "Al", "Al", "Al", "Al", "Al", "Al", "Al", "Al", "Al", "Al", "Al", "Al", "Al", "Al", "Al", "Al", "Al", "Al", "Al", "Al", "Al", "Al", "Al", "Al", "Al", "Al", "Al", "Al", "Al", "Al", "Al", "Al", "Al", "Al", "Al", "Al", "Al", "Al", "Al", "Al", "Al", "Al", "Al", "Al", "Al", "Al", "Al", "Al", "Al", "Al", "Al", "Al", "O", "O", "O", "O", "O", "O"], "positions": [[-1.628, 2.82, 2.0], [-1.628, 5.64, 2.0], [-4.071, 7.051, 2.0], [0.814, 1.41, 2.0], [0.814, 4.23, 2.0], [3.256, 0.0, 2.0], [3.256, 2.82, 2.0], [3.256, 5.64, 2.0], [0.814, 7.051, 2.0], [5.699, 1.41, 2.0], [5.699, 4.23, 2.0], [8.141, 0.0, 2.0], [-0.814, 1.41, 4.303], [-0.814, 4.23, 4.303], [-3.256, 5.64, 4.303], [1.628, 0.0, 4.303], [1.628, 2.82, 4.303], [-0.814, 7.051, 4.303], [4.071, 1.41, 4.303], [4.071, 4.23, 4.303], [1.628, 5.64, 4.303], [6.513, 0.0, 4.303], [6.513, 2.82, 4.303], [4.071, 7.051, 4.303], [-0.016, -0.006, 6.673], [-0.019, 2.801, 6.689], [-2.454, 4.21, 6.679], [-2.448, 7.048, 6.669], [2.436, 1.396, 6.681], [-0.011, 5.636, 6.65], [4.868, -0.004, 6.686], [4.881, 2.8, 6.67], [2.433, 4.213, 6.652], [2.435, 7.045, 6.672], [7.317, 1.4, 6.689], [4.885, 5.622, 6.666], [-4.059, 7.051, 8.988], [0.787, 1.397, 9.054], [-1.658, 2.798, 9.09], [-1.614, 5.616, 9.012], [3.219, 0.002, 9.032], [0.779, 4.23, 9.035], [0.8, 7.03, 8.987], [5.659, 1.402, 9.059], [3.217, 2.828, 9.026], [3.243, 5.635, 8.98], [8.131, -0.025, 9.052], [5.695, 4.21, 9.04], [-3.199, 5.646, 11.277], [1.707, -0.127, 11.492], [-0.816, 1.368, 11.539], [-0.729, 4.372, 11.51], [-0.732, 7.073, 11.317], [1.642, 2.919, 11.425], [1.705, 5.697, 11.383], [6.49, -0.075, 11.326], [4.058, 1.346, 11.424], [4.042, 4.28, 11.324], [4.119, 6.944, 11.351], [6.489, 2.815, 11.55], [2.397, 1.428, 12.143], [-2.484, 1.338, 12.195], [0.019, -0.077, 12.173], [4.813, 2.835, 12.172], [-0.011, 2.837, 12.167], [7.35, 4.253, 12.179]], "held_atoms": [0, 1, 2, 3, 4, 5, 6, 7, 8, 9, 10, 11, 12, 13, 14, 15, 16, 17, 18, 19, 20, 21, 22, 23], "kicked_atoms": [61], "direction_of_the_kick": [0, 0, 1], "moves_of_over_0.2_Å_by_the_end_of_the_trial_at_10.56_eV": {"Al 50": [-0.13, -0.06, 1.13], "Al 59": [0.0, -0.13, 1.17], "O 61": [0.21, 0.4, 4.67], "O 62": [0.1, -0.01, 0.26], "O 63": [-0.05, 0.11, 0.24]}}, "run_times": ["r²SCAN relaxation in VASP (66 atoms): 1,948 s on 32 vCPUs (Intel Xeon).", "single point in VASP (r²SCAN), 7 runs (65 to 66 atoms): 83 to 711 s each on 32 vCPUs (AMD EPYC, Intel Xeon).", "single points of a free atom or molecule in VASP, in several spin states (r²SCAN) (1 atoms): 37 s on 16 vCPUs (AMD EPYC).", "a leg of a r²SCAN trajectory in VASP, 4 runs (66 atoms): 3,086 to 3,946 s each on 32 vCPUs (AMD EPYC, Intel Xeon).", "single points in VASP (r²SCAN, r²SCAN+rVV10, PBEsol, RPBE), 2 runs (65 to 66 atoms): 164 to 185 s each on 32 vCPUs (AMD EPYC, Intel Xeon).", "single points of a free atom or molecule in VASP, in several spin states (r²SCAN, r²SCAN+rVV10, PBEsol, RPBE) (1 atoms): 45 s on 16 vCPUs (AMD EPYC).", "r²SCAN single point in VASP, with Bader's charges by critic2 (66 atoms): 134 s on 32 vCPUs (Intel Xeon)."]}